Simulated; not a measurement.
{"formula": "TlGeBrF6", "space_group": "P1", "property": "orbital make-up of the electronic states", "method": {"name": "r²SCAN, with Löwdin's projections of the states", "program": "our DFT code", "known_error": "In our tests on 61 crystals, our DFT code and VASP agreed within 0.05 eV on a centre and 1 point on a share nine times in ten, but another choice of orbitals often changes a share by 10 to 60% of itself, and typically moves a centre by 0.1 eV, or by 0.3 for an early metal's d and 0.7 for a metal's p."}, "notes": ["Our DFT code projects the states on free atoms' orbitals, made orthogonal by Löwdin's method, and our own script averages over energy, so counts and shares are approximate.", "A shell's centre is the mean energy of the middle 80% of its filled states, over all its element's atoms, and its marks are the means around their 10% and 90% points. Its count includes its share of the bonds, so a formally empty shell has one too.", "What a shell has below the lowest energy that is counted, as in the 2s bands of N, O and F, is left out, so its count can be short.", "Energies are from the valence-band top, and states are counted down to −12 eV, or −17 for Tl 6s and Ge 4s. A shell may have gaps between its marks, so its centre is a mean and needn't be a level. Weight in a distant band can pull a mark far out, and the centre too.", "The shares of the highest filled and the lowest empty state are means over any states that are degenerate with them. Those within 0.3 eV can differ, since a flatter band nearby can outweigh that state.", "The rest of the states lies in shells that aren't named, such as most elements' outer s, or in no orbital, as between the atoms.", "These states are calculated without spin–orbit coupling, which would split Br 4p and Tl 6p.", "The remaining notes are on the crystal's structure and ground state.", "The gap of a halide in r²SCAN is typically 25 to 35% too narrow, by our tests."], "structure": {"cell": {"a": 4.719, "b": 5.336, "c": 5.629, "alpha": 96.61, "beta": 90.49, "gamma": 100.69}, "sites": [["Tl", "1a", 0, 0, 0], ["Ge", "1a", 0.9475, 0.4363, 0.6463], ["Br", "1a", 0.4732, 0.9188, 0.2042], ["F", "1a", 0.0776, 0.3085, 0.369], ["F", "1a", 0.1602, 0.756, 0.6531], ["F", "1a", 0.2347, 0.3317, 0.8128], ["F", "1a", 0.658, 0.5201, 0.5049], ["F", "1a", 0.7468, 0.116, 0.701], ["F", "1a", 0.8359, 0.5542, 0.9456]], "relaxed_in": "r²SCAN", "starting_structure": "a calculated one from the Alexandria database"}, "values": {"filled_shells": {"Tl 6s": {"electrons_per_atom": 0.9, "centre_eV": -5.2, "lower_mark_eV": -8.2, "upper_mark_eV": -1.6}, "Tl 6p": {"electrons_per_atom": 0.6, "centre_eV": -3.12, "lower_mark_eV": -5.1, "upper_mark_eV": -0.7}, "Ge 4s": {"electrons_per_atom": 0.5, "centre_eV": -7.63, "lower_mark_eV": -7.8, "upper_mark_eV": -7.0}, "Ge 4p": {"electrons_per_atom": 0.7, "centre_eV": -4.78, "lower_mark_eV": -5.3, "upper_mark_eV": -3.4}, "Br 4p": {"electrons_per_atom": 5.0, "centre_eV": -0.9, "lower_mark_eV": -3.7, "upper_mark_eV": 0.0}, "F 2p": {"electrons_per_atom": 5.6, "centre_eV": -2.85, "lower_mark_eV": -5.4, "upper_mark_eV": -1.3}}, "shares_within_0.3_eV_of_the_valence_band_top_percent": {"Br 4p": 86, "F 2p": 11, "Tl 6p": 1, "the rest": 1}, "shares_within_0.3_eV_of_the_conduction_band_bottom_percent": {"Tl 6s": 45, "Br 4p": 31, "F 2p": 13, "Tl 6p": 3, "Ge 4s": 2, "the rest": 6}, "shares_of_the_highest_filled_state_percent": {"Br 4p": 88, "F 2p": 11, "the rest": 1}, "shares_of_the_lowest_empty_state_percent": {"Tl 6s": 46, "Br 4p": 33, "F 2p": 11, "Ge 4s": 3, "Tl 6p": 2, "the rest": 6}}, "ground_state": {"method": "r²SCAN", "program": "our DFT code", "energy_above_hull_meV_per_atom": 49, "magnetic_order": "none"}, "run_times": {"this_property": ["Our DFT code, r²SCAN single point with density of states (9 atoms, 150 k-points, 1,320-point k-mesh for the density of states): 1.7 min on 16 vCPUs (Intel Xeon)."]}}